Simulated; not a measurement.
{"material": "Cu(001) on MgF₂(101) (rutile structure)", "family": "metal films on oxides and halides", "design": {"metal": "Cu(001)", "substrate": "MgF2(101)"}, "interface": "Cu(001) on MgF₂(101) (rutile structure)", "metal_structure": "fcc", "model": "A clean film on a clean face, at 0 K. It is strained to a common cell with at least six of its atoms to a layer, and never to a smaller one or a multiple of that, even where the two lattices match, so it usually meets the face at many different sites. The work of adhesion is the work to part them, or twice the metal's surface energy if that is less. The contact angle follows from it by the Young–Dupré equation.", "method": "r²SCAN+rVV10 with PAW at 450 eV, in the DFT code. The learned potential PET-MAD searched for the face's reconstruction and the film's placing, and DFT relaxed the lowest that it found, with the ceramic's lower half held and the film's outer layers rigid. There is no dipole correction. Each material's crystal and surface energy, and an insulator's band edges, were calculated once beforehand, and aren't among this design's timed runs.", "check_against_measurements": {"summary": "The work of adhesion was compared with published wetting, mostly read at second hand (Harding 1970, Ogino 1973, Li 1992, Gladkikh 2015, and others). Nearly all is of liquid drops, whose works were divided by 0.78, the median ratio of the liquids' measured tensions to the calculated surface energies. On 46 pairs, changes were 0.73 J/m² off, against 0.84 for predicting none, but changes of substrate alone were no better than predicting none, and Fe, Co and Ni on silica came out about 1 J/m² too low. So the least change is supported only for a change of metal. A single contact angle, fitted to all pairs, does better, at 0.60. Pairs that reacted in the laboratory were left out, though some are allowed here, such as Ti on MgO. The angle was not scored, and the height and the barrier are unchecked. Three pairs that were found later, on Y₂O₃ and BaTiO₃, were missed by 0.4 to 0.6 J/m², and leave those figures nearly as they are. Only 16 of the listed crystals were compared, so the rest are unchecked, as are films of Sb, Bi and compounds.", "properties": {"work of adhesion": {"bar": "missed, with an error in a change of 0.73 J/m² where at most 0.45 was allowed, and 73% of signs right where 80% were needed", "least_change_taken_as_resolved": "0.8 J/m²"}}, "failed": {"a work of adhesion's change between two substrates": "an error in a change of 0.68 J/m², against a bar of 0.45 and 0.60 for predicting no change"}}, "work_of_adhesion_J_per_m2": 0.51, "work_to_part_J_per_m2": 0.51, "work_to_part_before_sides_relax_J_per_m2": 0.58, "work_to_part_by_PET_MAD_J_per_m2": 0.34, "given_back_as_sides_relax_J_per_m2": {"film": 0.02, "ceramic": 0.05}, "contact_angle_degrees": 138, "metal_surface_energy_J_per_m2": 2.02, "ceramic_surface_energy_mean_of_both_faces_J_per_m2": 1.01, "first_layer_above_highest_ceramic_atom_angstrom": 2.21, "first_layer_to_nearest_ceramic_atom": {"Cu–F": {"least_angstrom": 2.19, "mean_angstrom": 2.71, "film_atoms": 12, "film_atoms_near_the_least": 6, "near_means_within_angstrom": 0.35}, "Cu–Mg": {"least_angstrom": 3.03, "mean_angstrom": 3.32, "film_atoms": 12, "film_atoms_near_the_least": 7, "near_means_within_angstrom": 0.35}}, "in_the_top_angstrom_of_a_cell_of_the_bare_face": "2 F and 2 Mg", "area_angstrom2": 76.2, "film_principal_strains": [0.0478, -0.0442], "angle_as_laid_between_film_shortest_in_plane_bond_and_face_shortest_repeat_degrees": 21.8, "k_mesh": [5, 2, 1], "electron_barrier_with_HSE06_edges_eV": 3.14, "ceramic_HSE06_gap_on_its_mesh_eV": 9.54, "barrier_range_over_the_middle_atoms_eV": 0.17, "barrier_definition": "The bulk's HSE06 conduction edge, lined up on the electrostatic potential at the slab's middle atoms, less the slab's r²SCAN+rVV10 Fermi level. The range is the span of those atoms' line-ups. That span is between single sites of a thin, relaxed slab, and isn't the mean's error. In 173 test designs the innermost atoms alone moved the mean by at most about 0.25 eV.", "bulk_HSE06_and_r2SCAN_edges_seconds_on_16_CPUs": 7, "structure_relaxed_by_PET_MAD": {"cell_angstrom": [[-5.516, 0.0, 0.0], [0.0, -13.813, 0.0], [0.0, 0.0, 27.671]], "elements": ["F", "F", "F", "F", "F", "F", "Mg", "Mg", "Mg", "Mg", "Mg", "Mg", "F", "F", "F", "F", "F", "F", "F", "F", "F", "F", "F", "F", "Mg", "Mg", "Mg", "Mg", "Mg", "Mg", "F", "F", "F", "F", "F", "F", "F", "F", "F", "F", "F", "F", "Mg", "Mg", "Mg", "Mg", "Mg", "Mg", "F", "F", "F", "F", "F", "F", "F", "F", "F", "F", "F", "F", "Mg", "Mg", "Mg", "Mg", "Mg", "Mg", "F", "F", "F", "F", "F", "F", "Cu", "Cu", "Cu", "Cu", "Cu", "Cu", "Cu", "Cu", "Cu", "Cu", "Cu", "Cu", "Cu", "Cu", "Cu", "Cu", "Cu", "Cu", "Cu", "Cu", "Cu", "Cu", "Cu", "Cu", "Cu", "Cu", "Cu", "Cu", "Cu", "Cu", "Cu", "Cu", "Cu", "Cu", "Cu", "Cu", "Cu", "Cu", "Cu", "Cu", "Cu", "Cu", "Cu", "Cu", "Cu", "Cu", "Cu", "Cu"], "positions_angstrom": [[-4.519, -5.987, 5.502], [-4.519, -1.383, 5.502], [-4.519, -10.591, 5.502], [-1.76, -5.523, 5.5], [-1.76, -0.919, 5.5], [-1.76, -10.127, 5.5], [-0.538, -6.774, 6.284], [-0.538, -2.17, 6.284], [-0.538, -11.379, 6.284], [-3.295, -9.343, 6.286], [-3.295, -4.739, 6.286], [-3.295, -0.135, 6.286], [-2.177, -7.807, 6.948], [-2.177, -3.202, 6.948], [-2.177, -12.411, 6.948], [-4.936, -8.308, 6.948], [-4.936, -3.704, 6.948], [-4.936, -12.913, 6.948], [-0.666, -6.0, 8.078], [-0.666, -1.396, 8.078], [-0.666, -10.604, 8.078], [-3.423, -5.511, 8.079], [-3.423, -0.907, 8.079], [-3.423, -10.116, 8.079], [-2.265, -6.935, 8.786], [-2.265, -2.331, 8.786], [-2.265, -11.539, 8.786], [-5.024, -9.181, 8.784], [-5.024, -4.577, 8.784], [-5.024, -13.785, 8.784], [-3.857, -7.815, 9.56], [-3.857, -3.21, 9.56], [-3.857, -12.419, 9.56], [-1.098, -8.3, 9.56], [-1.098, -3.696, 9.56], [-1.098, -12.904, 9.56], [-2.32, -6.022, 10.599], [-2.314, -1.424, 10.598], [-2.316, -10.63, 10.585], [-5.077, -5.48, 10.602], [-5.069, -0.881, 10.594], [-5.079, -10.095, 10.586], [-3.942, -6.893, 11.328], [-3.933, -2.29, 11.338], [-3.933, -11.505, 11.31], [-1.179, -9.224, 11.318], [-1.181, -4.613, 11.334], [-1.168, -0.008, 11.322], [-0.044, -7.794, 12.066], [-0.031, -3.191, 12.087], [-0.012, -12.409, 12.088], [-2.787, -8.313, 12.062], [-2.801, -3.725, 12.094], [-2.771, -12.913, 12.072], [-4.02, -6.059, 13.21], [-4.019, -1.397, 13.208], [-3.984, -10.618, 13.118], [-1.253, -5.48, 13.206], [-1.251, -0.893, 13.154], [-1.252, -10.092, 13.18], [-0.167, -7.008, 13.859], [-0.156, -2.357, 13.862], [-0.085, -11.53, 13.849], [-2.915, -9.144, 13.828], [-2.908, -4.563, 13.877], [-2.857, -13.733, 13.847], [-1.766, -7.807, 14.613], [-1.77, -3.145, 14.602], [-1.545, -12.505, 14.625], [-4.545, -8.43, 14.569], [-4.5, -3.726, 14.597], [-4.312, -12.754, 14.64], [-6.401, -12.972, 16.75], [-4.03, -11.825, 16.744], [-7.242, -10.612, 16.807], [-5.38, -15.223, 16.856], [-8.636, -14.158, 16.885], [-6.796, -18.756, 16.832], [-4.493, -17.54, 16.743], [-7.625, -16.392, 16.723], [-5.804, -20.971, 16.883], [-3.556, -19.831, 16.833], [-4.917, -23.318, 16.725], [-8.102, -22.123, 16.798], [-7.934, -12.369, 18.567], [-5.616, -11.223, 18.533], [-3.342, -10.076, 18.537], [-7.003, -14.683, 18.581], [-4.741, -13.505, 18.568], [-8.387, -18.109, 18.559], [-6.078, -16.982, 18.562], [-3.766, -15.853, 18.566], [-7.464, -20.43, 18.593], [-5.149, -19.259, 18.586], [-6.519, -22.739, 18.566], [-4.213, -21.594, 18.577], [-6.31, -12.948, 20.39], [-4.012, -11.796, 20.39], [-7.23, -10.646, 20.39], [-5.391, -15.25, 20.39], [-8.609, -14.099, 20.39], [-6.77, -18.703, 20.39], [-4.472, -17.552, 20.39], [-7.69, -16.401, 20.39], [-5.851, -21.005, 20.39], [-3.552, -19.854, 20.39], [-4.931, -23.307, 20.39], [-8.149, -22.156, 20.39], [-7.92, -12.372, 22.17], [-5.621, -11.221, 22.17], [-3.323, -10.07, 22.17], [-7.0, -14.674, 22.17], [-4.702, -13.523, 22.17], [-8.379, -18.127, 22.17], [-6.081, -16.976, 22.17], [-3.782, -15.825, 22.17], [-7.46, -20.43, 22.17], [-5.161, -19.278, 22.17], [-6.54, -22.732, 22.17], [-4.242, -21.581, 22.17]]}, "structure_relaxed_by_DFT": {"cell_angstrom": [[-5.516, 0.0, 0.0], [0.0, -13.813, 0.0], [0.0, 0.0, 27.671]], "elements": ["F", "F", "F", "F", "F", "F", "Mg", "Mg", "Mg", "Mg", "Mg", "Mg", "F", "F", "F", "F", "F", "F", "F", "F", "F", "F", "F", "F", "Mg", "Mg", "Mg", "Mg", "Mg", "Mg", "F", "F", "F", "F", "F", "F", "F", "F", "F", "F", "F", "F", "Mg", "Mg", "Mg", "Mg", "Mg", "Mg", "F", "F", "F", "F", "F", "F", "F", "F", "F", "F", "F", "F", "Mg", "Mg", "Mg", "Mg", "Mg", "Mg", "F", "F", "F", "F", "F", "F", "Cu", "Cu", "Cu", "Cu", "Cu", "Cu", "Cu", "Cu", "Cu", "Cu", "Cu", "Cu", "Cu", "Cu", "Cu", "Cu", "Cu", "Cu", "Cu", "Cu", "Cu", "Cu", "Cu", "Cu", "Cu", "Cu", "Cu", "Cu", "Cu", "Cu", "Cu", "Cu", "Cu", "Cu", "Cu", "Cu", "Cu", "Cu", "Cu", "Cu", "Cu", "Cu", "Cu", "Cu", "Cu", "Cu", "Cu", "Cu"], "positions_angstrom": [[-4.519, -5.987, 5.502], [-4.519, -1.383, 5.502], [-4.519, -10.591, 5.502], [-1.76, -5.523, 5.5], [-1.76, -0.919, 5.5], [-1.76, -10.127, 5.5], [-0.538, -6.774, 6.284], [-0.538, -2.17, 6.284], [-0.538, -11.379, 6.284], [-3.295, -9.343, 6.286], [-3.295, -4.739, 6.286], [-3.295, -0.135, 6.286], [-2.177, -7.807, 6.948], [-2.177, -3.202, 6.948], [-2.177, -12.411, 6.948], [-4.936, -8.308, 6.948], [-4.936, -3.704, 6.948], [-4.936, -12.913, 6.948], [-0.666, -6.0, 8.078], [-0.666, -1.396, 8.078], [-0.666, -10.604, 8.078], [-3.423, -5.511, 8.079], [-3.423, -0.907, 8.079], [-3.423, -10.116, 8.079], [-2.265, -6.935, 8.786], [-2.265, -2.331, 8.786], [-2.265, -11.539, 8.786], [-5.024, -9.181, 8.784], [-5.024, -4.577, 8.784], [-5.024, -13.785, 8.784], [-3.857, -7.815, 9.56], [-3.857, -3.21, 9.56], [-3.857, -12.419, 9.56], [-1.098, -8.3, 9.56], [-1.098, -3.696, 9.56], [-1.098, -12.904, 9.56], [-2.323, -6.018, 10.578], [-2.319, -1.421, 10.579], [-2.316, -10.628, 10.566], [-5.079, -5.483, 10.581], [-5.074, -0.886, 10.574], [-5.082, -10.099, 10.566], [-3.937, -6.892, 11.336], [-3.929, -2.288, 11.348], [-3.925, -11.505, 11.319], [-1.174, -9.224, 11.328], [-1.176, -4.614, 11.341], [-1.166, -0.015, 11.335], [-0.044, -7.785, 12.048], [-0.034, -3.18, 12.068], [-0.014, -12.405, 12.06], [-2.793, -8.326, 12.036], [-2.802, -3.732, 12.073], [-2.772, -12.922, 12.063], [-4.014, -6.053, 13.179], [-4.021, -1.388, 13.175], [-4.0, -10.606, 13.092], [-1.247, -5.49, 13.164], [-1.254, -0.902, 13.14], [-1.262, -10.1, 13.147], [-0.159, -6.998, 13.857], [-0.145, -2.357, 13.862], [-0.095, -11.531, 13.828], [-2.916, -9.15, 13.82], [-2.896, -4.575, 13.867], [-2.859, -13.74, 13.859], [-1.767, -7.801, 14.548], [-1.74, -3.183, 14.566], [-1.573, -12.472, 14.577], [-4.542, -8.419, 14.53], [-4.477, -3.719, 14.556], [-4.331, -12.756, 14.594], [-6.376, -12.978, 16.77], [-4.015, -11.802, 16.762], [-7.234, -10.623, 16.81], [-5.378, -15.23, 16.855], [-8.636, -14.143, 16.881], [-6.787, -18.74, 16.822], [-4.483, -17.55, 16.751], [-7.647, -16.377, 16.741], [-5.817, -20.966, 16.879], [-3.551, -19.845, 16.829], [-4.924, -23.306, 16.752], [-8.108, -22.137, 16.81], [-7.931, -12.369, 18.556], [-5.62, -11.225, 18.522], [-3.332, -10.07, 18.53], [-7.001, -14.678, 18.567], [-4.725, -13.505, 18.562], [-8.379, -18.11, 18.538], [-6.081, -16.982, 18.545], [-3.774, -15.851, 18.554], [-7.466, -20.429, 18.579], [-5.15, -19.259, 18.567], [-6.52, -22.733, 18.556], [-4.223, -21.589, 18.566], [-6.31, -12.947, 20.357], [-4.012, -11.796, 20.357], [-7.229, -10.645, 20.357], [-5.391, -15.249, 20.357], [-8.608, -14.098, 20.357], [-6.77, -18.702, 20.357], [-4.471, -17.552, 20.357], [-7.689, -16.4, 20.357], [-5.85, -21.005, 20.357], [-3.552, -19.854, 20.357], [-4.931, -23.307, 20.357], [-8.149, -22.156, 20.357], [-7.919, -12.372, 22.137], [-5.62, -11.221, 22.137], [-3.322, -10.07, 22.137], [-7.0, -14.674, 22.137], [-4.701, -13.523, 22.137], [-8.379, -18.127, 22.137], [-6.08, -16.976, 22.137], [-3.782, -15.825, 22.137], [-7.459, -20.429, 22.137], [-5.161, -19.278, 22.137], [-6.54, -22.731, 22.137], [-4.241, -21.58, 22.137]]}, "run_times": ["search of a film's placings with PET-MAD (120 atoms): 50 s on 16 vCPUs (AMD EPYC).", "r²SCAN+rVV10 relaxation of a slab, 5 runs (48 to 120 atoms): 28 to 378 s each on 16 vCPUs (AMD EPYC, Intel Xeon).", "r²SCAN+rVV10 levels of a slab (120 atoms): 126 s on 16 vCPUs (Intel Xeon)."]}